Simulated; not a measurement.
{"formula": "Zr6IrSn", "space_group": "Pm-3", "property": "electric field gradients and quadrupole couplings", "method": {"name": "r²SCAN", "program": "dft", "known_error": "In our tests on 74 crystals, none a known magnet or with a U, 83 quadrupole couplings lay typically 10% from the measured ones, but small ones can be far off, and in four salts with nearly degenerate d orbitals Fe's Mössbauer splittings were mostly 1.6 to 3 times too large."}, "notes": ["The gradients are for atoms at rest. Vzz is the tensor's principal value of largest size. A coupling is the size of eQVzz/h, for the isotope's tabulated quadrupole moment Q (Stone, IAEA, INDC(NDS)-0833, 2021).", "Spin–orbit coupling is left out, which can move the gradients at and beside Ir and Sn. In our tests it moved some heavy elements' by next to nothing, and Bi's in Bi₂Se₃ by over half.", "The gradients are those of the magnetic state, whose order, uneven filling of the orbitals or slight distortion can give a site a gradient or an asymmetry that the structure's symmetry forbids. Where it makes a site's atoms differ, the largest is given. An NQR line leaves out the hyperfine field of that order, which would split it."], "caution": "Some of these results are doubtful; see the notes after them.", "values": {"sites": {"Zr": {"Vzz_1e21_V_per_m2": 12.1, "asymmetry": 0.82, "Vzz_axis": "along ⟨100⟩ (towards a neighbouring Zr)", "isotope": "91Zr", "quadrupole_coupling_size_MHz": 51.3, "highest_NQR_line_MHz": 14.0}, "Ir": {"Vzz_1e21_V_per_m2": 0.0}, "Sn": {"Vzz_1e21_V_per_m2": 0.0}}}, "structure": {"cell": {"a": 5.512}, "sites": [["Zr", "6f", 0.2393, 0, 0.5], ["Ir", "1a", 0, 0, 0], ["Sn", "1b", 0.5, 0.5, 0.5]], "relaxed_in": "r²SCAN", "starting_structure": "a calculated one from the Alexandria database"}, "ground_state": {"method": "r²SCAN", "program": "dft", "energy_above_hull_meV_per_atom": 74, "magnetic_order": "ferromagnetic", "kind_of_order_is_decided_in_this_method": false}, "notes_on_the_results": {"notes": ["Where the asymmetry is near 1, Vzz's sign and axis say little.", "The remaining notes are on the crystal's structure and ground state.", "The magnetic order is undecided, since the lowest states are too close to rank with confidence. DFT often gives a metal weak moments that the real one lacks, so this one's may not be real."]}, "run_times": {"this_property": ["r²SCAN single point with electric field gradients, 2 runs (8 atoms, spin-polarised): 22 s (1,024 k-points) and 45 s (2,662 k-points) on 16 vCPUs (AMD EPYC)."]}}